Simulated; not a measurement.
{"formula": "K3SbS4", "space_group": "Cmc2_1", "property": "relaxed structure and ground state", "method": {"name": "RPBE", "program": "dft", "in_general": "The crystal is relaxed with density functional theory in a plane-wave PAW code, using RPBE, a GGA functional, with spin. DFT starts from a learned potential's guess (PET-MAD or PET-OMat) where that lies near the starting structure, and from the starting structure too where the guess goes far. A few collinear magnetic orders are tried wherever a moment survives, and the relaxation keeps the starting symmetry unless such an order lowers it. All this is at 0 K, for perfectly ordered crystals, without zero-point energy, spin–orbit coupling, a Hubbard U or long-range dispersion forces."}, "structure": {"cell": {"a": 11.31, "b": 11.871, "c": 8.035}, "sites": [["K", "4a", 0, 0.1897, 0], ["K", "8b", 0.2163, 0.459, 0.0022], ["Sb", "4a", 0, 0.2583, 0.5009], ["S", "4a", 0, 0.0783, 0.3692], ["S", "4a", 0, 0.4026, 0.2941], ["S", "8b", 0.1717, 0.2756, 0.6696]], "relaxed_in": "RPBE", "starting_structure": "a measured one from the Crystallography Open Database", "before_relaxation": {"space_group": "Cmc2_1", "cell": {"a": 10.712, "b": 11.289, "c": 7.705}, "sites": [["K", "4a", 0, 0.2007, 0], ["K", "8b", 0.2232, 0.4699, 0.0078], ["Sb", "4a", 0, 0.2547, 0.4996], ["S", "4a", 0, 0.071, 0.3553], ["S", "4a", 0, 0.4091, 0.2957], ["S", "8b", 0.1778, 0.2692, 0.6748]]}}, "values": {"volume_Å3_per_atom": 33.71, "density_g_per_cm3": 2.26, "formation_energy_eV_per_atom": -0.875, "band_gap_eV": 2.21, "least_direct_gap_eV": 2.21, "magnetic_order": "none"}, "measured": ["Measured at an unlisted temperature: a = 10.712 Å, b = 11.289 Å and c = 7.705 Å (Bensch and Dürichen, Zeitschrift für Kristallographie - New Crystal Structures 212, 95, 1997; COD 8103946). The relaxed volume is 15.8% larger. In the measured cell, the relaxed fractional coordinates put every atom within 0.15 Å of its measured place."], "notes_on_the_results": {"notes": ["Relaxed K₃SbS₄: space group Cmc2_1, 16 atoms in the primitive cell, 33.71 Å³ per atom, 2.26 g/cm³", "Neighbours: K1 has 7 S (5 at 3.25 to 3.46 and 2 at 3.98 Å). K2 has 6 S at 3.34 to 3.48 Å. Sb has 4 S (3 at 2.38 and 1 at 2.39 Å) [SbS₄ tetrahedron]. S1 has 1 Sb at 2.38 Å and 4 K (1 at 3.25, 1 at 3.35 and 2 at 3.41 Å). S2 has 1 Sb at 2.39 Å and 5 K (2 at 3.39, 2 at 3.45 and 1 at 3.46 Å). S3 has 1 Sb at 2.38 Å and 5 K (4 at 3.34 to 3.48 and 1 at 3.98 Å).", "Formation energy: −0.875 eV per atom, from bcc K (space group Im-3m), rhombohedral Sb (space group R-3m) and orthorhombic S₈ (space group Fddd).", "Magnetism: no moments survive from a start with parallel spins.", "Band gap (RPBE): 2.21 eV, direct, at Γ."]}, "run_times": {"this_calculation": ["RPBE single point, 2 runs (16 atoms): 11 s (3×3×3 k-mesh, spin-polarised) and 16 s (96 k-points) on 4 vCPUs (AMD EPYC).", "RPBE relaxation (16 atoms, 3×3×3 k-mesh, 6 steps): 14 s on 4 vCPUs (AMD EPYC).", "RPBE single point with band energies (16 atoms, 3×3×3 k-mesh, bands at 43 k-points): 9 s on 16 vCPUs (AMD EPYC).", "RPBE single point with band energies (16 atoms, 3×3×3 k-mesh, bands at 4 k-points): 9 s on 4 vCPUs (AMD EPYC).", "Together these used 5.7 vCPU-minutes."]}}